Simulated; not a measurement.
{"formula": "Pt2Ag2Au5", "space_group": "P-1", "property": "Mössbauer parameters", "of": {"nucleus": "197Au"}, "method": {"name": "r²SCAN", "program": "dft", "known_error": "Those of linear gold(I) were 11 to 38% too small, and those of square-planar gold(III) up to 1.9 mm/s off, most of all where the measured one is near zero."}, "notes": ["Spin–orbit coupling is left out, which can move the gradients at and beside Pt and Au. In our tests it moved some heavy elements' by next to nothing, and Bi's in Bi₂Se₃ by over half.", "Where the asymmetry is near 1, the signs and Vzz's axis say little."], "structure": {"cell": {"a": 4.969, "b": 4.976, "c": 7.615, "alpha": 71.56, "beta": 71.15, "gamma": 60.06}, "sites": [["Pt", "2i", 0.337, 0.331, 0.9986], ["Ag", "2i", 0.11, 0.7766, 0.6687], ["Au", "1a", 0, 0, 0], ["Au", "2i", 0.2244, 0.5501, 0.3317], ["Au", "2i", 0.4476, 0.1129, 0.6671]], "relaxed_in": "r²SCAN", "starting_structure": "a calculated one from the Alexandria database"}, "values": {"sites": {"Au1": {"isomer_shift_mm_per_s": null, "quadrupole_splitting_mm_per_s": 1.08, "Vzz_1e21_V_per_m2": 10.1, "asymmetry": 0.1, "Vzz_axis": "at 28° to its shortest bond (to Ag)"}, "Au2": {"isomer_shift_mm_per_s": null, "quadrupole_splitting_mm_per_s": -0.58, "Vzz_1e21_V_per_m2": -5.28, "asymmetry": 0.45, "Vzz_axis": "at 75° to its shortest bond (to Ag)"}, "Au3": {"isomer_shift_mm_per_s": null, "quadrupole_splitting_mm_per_s": -0.72, "Vzz_1e21_V_per_m2": -6.14, "asymmetry": 0.83, "Vzz_axis": "at 23° to its shortest bond (to Pt)"}}}, "ground_state": {"method": "r²SCAN", "program": "dft", "energy_above_hull_meV_per_atom": 19, "magnetic_order": "none"}, "notes_on_the_results": {"notes": ["The parameters are for atoms at rest. Velocities are for the γ ray of 77.3 keV. The splitting has the sign of eQVzz, for the ground level's tabulated quadrupole moment Q of +547 mb (Stone, IAEA, INDC(NDS)-0833, 2021). A site's number counts its element's sites in the structure's order.", "At Au1 the isomer shift comes out as −0.06 mm/s.", "At Au2 the isomer shift comes out as −0.28 mm/s.", "At Au3 the isomer shift comes out as −0.25 mm/s.", "By Löwdin's projections in the DFT code, Au1's d orbitals hold 9.71 electrons, and dxy + dx²−y² − (dxz + dyz)/2 − dz² is −0.04, with z along the axis of Vzz; Au2's d orbitals hold 9.77 electrons, and dxy + dx²−y² − (dxz + dyz)/2 − dz² is +0.01, with z along the axis of Vzz; Au3's d orbitals hold 9.77 electrons, and dxy + dx²−y² − (dxz + dyz)/2 − dz² is +0.02, with z along the axis of Vzz. These counts move charge from anions to cations, so they compare only between sites with like neighbours, and to about 0.03 electron. A positive imbalance makes Vzz more positive, but uneven p orbitals, which aren't counted, often outweigh it.", "The isomer shift is against a source in Pt, from the density at the nucleus by a straight line that is fitted to the measured shifts of 12 sites. It misses those by nearly a fifth of their range, so the shift isn't given as a value."]}, "run_times": {"this_property": ["r²SCAN single point with electric field gradients (9 atoms, 2,916 k-points): 3.7 min on 16 vCPUs (Intel Xeon).", "r²SCAN single point with electric field gradients on a coarser k-mesh as a check (9 atoms, 1,372 k-points): 36 s on 16 vCPUs (Intel Xeon).", "r²SCAN single point (9 atoms, 600 k-points): 33 s on 16 vCPUs (AMD EPYC).", "Together these used 78 vCPU-minutes."]}}